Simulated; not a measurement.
{"formula": "YRuGa3", "space_group": "Pm-3m", "property": "core-level shift in X-ray photoemission", "of": {"line": "Ga 2p", "reference": "gallium, in space group 64"}, "method": {"name": "r²SCAN without spin–orbit coupling, with a core electron lifted to the Fermi level on one atom in a supercell of 30 atoms, and the valence electrons relaxed (ΔSCF). Our own script subtracts the reference crystal's result", "program": "VASP 6.6.1", "known_error": "In our tests on 43 lines of metals it missed the measured shifts by 0.3 eV on average, and Pd's and Pt's in intermetallics were about 0.6 too high."}, "notes": ["The sites of Ga are numbered as the structure lists them, and a value without a site is the mean over its atoms.", "A positive shift is a higher binding energy than the reference's. The initial-state part is from the level's depth in the ground state, and the screening part is positive where the hole is screened less well than in the reference. Satellites, vibrations and surfaces are left out.", "The level's depth is from the crystal's own cell, and the screening part from two runs of the supercell with the same settings, with the hole and without. There the hole's atom is a species of its own, and the others may have softer PAW files.", "The reference was calculated at its measured structure."], "values": {"binding_energy_from_the_fermi_level_eV": 1116.11, "binding_energy_shift_eV": -0.29, "initial_state_part_eV": -0.34, "screening_part_eV": 0.06, "binding_energy_from_the_fermi_level_by_site_eV": {"Ga1": 1116.07, "Ga2": 1116.12}, "binding_energy_shift_by_site_eV": {"Ga1": -0.33, "Ga2": -0.28}, "initial_state_part_by_site_eV": {"Ga1": -0.33, "Ga2": -0.35}, "screening_part_by_site_eV": {"Ga1": 0.0, "Ga2": 0.06}, "counted_from": "the Fermi level", "reference_counted_from": "the Fermi level"}, "structure": {"cell": {"a": 6.387}, "sites": [["Y", "3c", 0, 0.5, 0.5], ["Ru", "3d", 0.5, 0, 0], ["Ga", "1b", 0.5, 0.5, 0.5], ["Ga", "8g", 0.2091, 0.2091, 0.2091]], "relaxed_in": "r²SCAN", "starting_structure": "a calculated one from the Materials Project"}, "ground_state": {"method": "r²SCAN", "program": "our DFT code", "energy_above_hull_meV_per_atom": 12, "magnetic_order": "none"}, "run_times": {"this_property": ["VASP, r²SCAN ground state with its core levels, 2 runs: 2.0 min (4 atoms, 2,700 k-points) and 2.6 min (15 atoms, 500 k-points) on 16 vCPUs (AMD EPYC).", "VASP, r²SCAN ΔSCF core-level binding energy from a ground state and a core-hole run, 3 runs: from 2.0 min (30 atoms, 4×4×4 k-mesh) to 2.7 min (32 atoms, 36 k-points) on 16 vCPUs (AMD EPYC), summing to 7.2 min.", "Together these used 3.1 vCPU-hours.", "Its runs, timed or not, include those on its reference."]}}